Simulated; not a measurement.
{"formula": "Sc6Sn2Ge", "space_group": "P-62m", "property": "electric field gradients and quadrupole couplings", "method": {"name": "r²SCAN", "program": "dft", "known_error": "In our tests on 74 crystals, none a known magnet or with a U, 83 quadrupole couplings lay typically 10% from the measured ones, but small ones can be far off, and in four salts with nearly degenerate d orbitals Fe's Mössbauer splittings were mostly 1.6 to 3 times too large."}, "notes": ["The gradients are for atoms at rest. Vzz is the tensor's principal value of largest size. A coupling is the size of eQVzz/h, for the isotope's tabulated quadrupole moment Q (Stone, IAEA, INDC(NDS)-0833, 2021). A site's number counts its element's sites in the structure's order.", "Spin–orbit coupling is left out, which can move the gradients at and beside Sn. In our tests it moved some heavy elements' by next to nothing, and Bi's in Bi₂Se₃ by over half.", "The gradients are those of the magnetic state, whose order, uneven filling of the orbitals or slight distortion can give a site a gradient or an asymmetry that the structure's symmetry forbids. Where it makes a site's atoms differ, the largest is given. An NQR line leaves out the hyperfine field of that order, which would split it.", "The remaining notes are on the crystal's structure and ground state.", "r²SCAN can give a metal moments that are too large, or that the real one lacks, and can choose the wrong order."], "caution": "Some of these results are doubtful; see the notes after them.", "values": {"sites": {"Sc1": {"Vzz_1e21_V_per_m2": -1.64, "asymmetry": 0.62, "Vzz_axis": "at right angles to c", "isotope": "45Sc", "quadrupole_coupling_size_MHz": 8.75, "highest_NQR_line_MHz": 1.8}, "Sc2": {"Vzz_1e21_V_per_m2": -0.72, "asymmetry": 0.13, "Vzz_axis": "along c", "isotope": "45Sc", "quadrupole_coupling_size_MHz": 3.82, "highest_NQR_line_MHz": 0.818}, "Sn": {"Vzz_1e21_V_per_m2": 6.91, "asymmetry": 0.0}, "Ge": {"Vzz_1e21_V_per_m2": -7.34, "asymmetry": 0.0, "isotope": "73Ge", "quadrupole_coupling_size_MHz": 34.8, "highest_NQR_line_MHz": 5.8}}}, "structure": {"cell": {"a": 7.658, "c": 4.045}, "sites": [["Sc", "3f", 0.2448, 0, 0], ["Sc", "3g", 0.597, 0, 0.5], ["Sn", "2c", "1/3", "2/3", 0], ["Ge", "1b", 0, 0, 0.5]], "relaxed_in": "r²SCAN", "starting_structure": "a calculated one from the Alexandria database"}, "ground_state": {"method": "r²SCAN", "program": "dft", "energy_above_hull_meV_per_atom": 10, "magnetic_order": "ferromagnetic"}, "notes_on_the_results": {"notes": ["At Sn and Ge, a coarser mesh of k-points may change the gradient by up to a quarter, or by 0.04 × 10²¹ V/m² where it is small."]}, "run_times": {"this_property": ["r²SCAN single point with electric field gradients, 2 runs (9 atoms, spin-polarised): 64 s (1,296 k-points) and 1.7 min (2,420 k-points) on 16 vCPUs (AMD EPYC)."]}}